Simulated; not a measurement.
{"formula": "Y5Mg4Hf", "space_group": "P4/mmm", "property": "Bader charges", "method": {"name": "r²SCAN, with Bader's analysis of the density", "program": "our DFT code", "known_error": "In our tests on over 100 crystals, our DFT code's and VASP's mean charges of an element differed by 0.01 e in the median, and by about 0.3 e at most, in perchlorates, where our DFT code's match a calculation with all the electrons."}, "notes": ["Sites are numbered by element in the order of the structure's list, and are given only where an element's atoms differ by 0.05 e or more.", "A Bader charge is not an oxidation state: in a salt it's usually smaller, and in an alloy it also counts how the atoms share the space.", "Our own script averages the atoms' charges, and gives any maximum of the density on a bond between two like atoms of a non-metal or metalloid to those atoms.", "Electrons between the atoms, as in an electride, count as an atom's unless the density has a maximum there.", "The values leave out spin–orbit coupling."], "caution": "The crystal's structure or ground state is in some doubt; see the notes after the results.", "values": {"mean_charges_e": {"Y": 0.99, "Mg": -0.86, "Hf": -1.5}, "charges_of_unlike_sites_e": {"Y1": 0.94, "Y2": 0.93, "Y3": 1.08, "Mg1": -0.93, "Mg2": -0.8}, "mean_basin_volumes_Å3": {"Y": 23.0, "Mg": 30.3, "Hf": 39.8}}, "structure": {"cell": {"a": 3.609, "c": 21.162}, "sites": [["Y", "1a", 0, 0, 0], ["Y", "2g", 0, 0, 0.1938], ["Y", "2g", 0, 0, 0.3987], ["Mg", "2h", 0.5, 0.5, 0.0971], ["Mg", "2h", 0.5, 0.5, 0.2939], ["Hf", "1d", 0.5, 0.5, 0.5]], "relaxed_in": "r²SCAN", "starting_structure": "a calculated one from the Alexandria database"}, "ground_state": {"method": "r²SCAN", "program": "our DFT code", "energy_above_hull_meV_per_atom": 62, "magnetic_order": "ferromagnetic", "kind_of_order_is_decided_in_this_method": false}, "notes_on_the_results": {"notes": ["The remaining notes are on the crystal's structure and ground state.", "The magnetic order is undecided, since the lowest states are too close to rank with confidence. DFT often gives a metal weak moments that the real one lacks, so this one's may not be real."]}, "run_times": {"this_property": ["Our DFT code, r²SCAN single point with Bader charges (10 atoms, 392 k-points, spin-polarised): 41 s on 16 vCPUs (AMD EPYC)."]}}